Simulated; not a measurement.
{"formula": "ThPSe", "space_group": "P4/nmm", "property": "surface energy and work function", "of": {"face": "(1 0 1)", "termination": "Se, with P at 0.48 Å beneath it as cut"}, "method": {"name": "r²SCAN on a slab", "program": "dft", "known_error": "In our r²SCAN tests, work functions were 0.2 eV too low on average and up to 0.7 (37 faces of 16 crystals), and five elements' mean surface energies within 21% of measurement; compounds' are untested."}, "notes": ["The surface stress is rough: in our test on one face of a metal, it went from 0.8 to 1.9 N/m with the mesh and the thickness.", "The slab is bare and stoichiometric. A learned potential (PET-OMat) chose its cut and starting positions, from which r²SCAN relaxed it, with its middle held. A reconstruction may have been missed, and no other thickness was tried.", "The values leave out spin–orbit coupling.", "The remaining notes are on the crystal's structure and ground state.", "A real form can lie above another if it is made at high pressure or temperature. DFT can also misrank two forms, as r²SCAN puts rutile above anatase, and hcp Co above bcc."], "caution": "Some of these results are doubtful; see the notes after them.", "structure": {"origin_choice": 2, "cell": {"a": 4.094, "c": 8.398}, "sites": [["Th", "2c", 0.25, 0.25, 0.2504], ["P", "2a", 0.75, 0.25, 0], ["Se", "2c", 0.25, 0.25, 0.6311]], "relaxed_in": "r²SCAN", "starting_structure": "a calculated one from the Materials Project", "slab": {"atoms": 24, "thickness_A": 14.7, "surface_cell": {"a": 4.09, "b": 9.34, "gamma": 90.0}}}, "values": {"surface_energy_J_per_m2": 0.84, "work_function_eV": 4.07, "tensile_surface_stress_averaged_over_directions_N_per_m": 1.4, "outer_atoms_move_out_from_slab_middle_A": {"Se": -0.03}}, "ground_state": {"method": "r²SCAN", "program": "dft", "energy_above_hull_meV_per_atom": 53, "magnetic_order": "none"}, "notes_on_the_results": {"notes": ["Relaxed in a learned potential, the crystal itself gains a little by distorting, which may have lowered this surface energy by up to 0.06 J/m².", "The cut breaks 10.5 Th–Se (3.06 Å) and 5.2 Th–P (2.93 Å) bonds per nm², besides 5.2 P–P (2.90 Å) contacts, for the two new faces together.", "The remaining notes are on the crystal's structure and ground state.", "The crystal lies 53 meV per atom above another structure of this formula, one from our own calculations in space group P2_1/c."]}, "run_times": {"this_property": ["The learned potential PET-OMat, first guess at the structure, which DFT may not use (6 atoms): 7 s on 4 vCPUs (AMD EPYC).", "The learned potential PET-OMat, screening and relaxations of candidate slabs, 3 runs (at most 112 atoms): from 59 s (1 face) to 95 s (12 faces) on 16 vCPUs (AMD EPYC), summing to 3.8 min.", "r²SCAN relaxation in a fixed cell, 3 runs (cell with vacuum): from 10 s (12 atoms, 81 k-points, 4 steps) to 2.1 min (24 atoms, 36 k-points, 6 steps) on 16 vCPUs (Intel Xeon), summing to 3.4 min.", "r²SCAN single point, 4 runs: from 42 s (6 atoms, 1,568 k-points) to 65 s (6 atoms, 1,610 k-points) on 4 vCPUs (Intel Xeon), summing to 3.7 min.", "r²SCAN single point, 2 runs (cell with vacuum): 63 s (30 atoms, 70 k-points) and 71 s (24 atoms, 84 k-points) on 16 vCPUs (Intel Xeon).", "Together these used 2.8 vCPU-hours.", "These runs were for 3 cuts of its faces together."]}}